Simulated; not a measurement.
{"formula": "Rb2CoV2O7", "space_group": "P-42_1m", "property": "electric field gradients and quadrupole couplings", "method": {"name": "r²SCAN+U (U = 2.3 eV on Co and 1 eV on V)", "program": "dft", "known_error": "In our tests on 74 crystals, none a known magnet or with a U, 83 quadrupole couplings lay typically 10% from the measured ones, but small ones can be far off, and in four salts with nearly degenerate d orbitals Fe's Mössbauer splittings were mostly 1.6 to 3 times too large."}, "notes": ["The gradients are for atoms at rest. Vzz is the tensor's principal value of largest size. A coupling is the size of eQVzz/h, for the isotope's tabulated quadrupole moment Q (Stone, IAEA, INDC(NDS)-0833, 2021). A site's number counts its element's sites in the structure's order.", "The gradients are those of the magnetic state, whose order, uneven filling of the orbitals or slight distortion can give a site a gradient or an asymmetry that the structure's symmetry forbids. Where it makes a site's atoms differ, the largest is given. An NQR line leaves out the hyperfine field of that order, which would split it.", "The remaining notes are on the crystal's structure and ground state.", "In our tests on oxides, the gap in r²SCAN with a U missed measured ones by 0.5 eV on average, and was about as often too wide as too narrow.", "r²SCAN+U can choose the wrong magnetic order, or give one to a crystal that really has none."], "caution": "The crystal's structure or ground state is in some doubt; see the notes after the results.", "values": {"sites": {"Rb": {"Vzz_1e21_V_per_m2": 2.27, "asymmetry": 0.55, "isotope": "87Rb", "quadrupole_coupling_size_MHz": 7.34, "highest_NQR_line_MHz": 3.85}, "Co": {"Vzz_1e21_V_per_m2": 6.11, "asymmetry": 0.0, "isotope": "59Co", "quadrupole_coupling_size_MHz": 62.1, "highest_NQR_line_MHz": 13.3}, "V": {"Vzz_1e21_V_per_m2": 3.45, "asymmetry": 0.53, "Vzz_axis": "towards a neighbouring O", "isotope": "51V", "quadrupole_coupling_size_MHz": 4.34, "highest_NQR_line_MHz": 0.902}, "O1": {"Vzz_1e21_V_per_m2": 4.04, "asymmetry": 0.04, "isotope": "17O", "quadrupole_coupling_size_MHz": 2.5, "highest_NQR_line_MHz": 0.75}, "O2": {"Vzz_1e21_V_per_m2": 1.53, "asymmetry": 0.65, "isotope": "17O", "quadrupole_coupling_size_MHz": 0.948, "highest_NQR_line_MHz": 0.266}, "O3": {"Vzz_1e21_V_per_m2": 2.57, "asymmetry": 0.71, "isotope": "17O", "quadrupole_coupling_size_MHz": 1.59, "highest_NQR_line_MHz": 0.441}}}, "structure": {"cell": {"a": 8.509, "c": 5.903}, "sites": [["Rb", "4e", 0.1602, 0.6602, 0.4909], ["Co", "2a", 0, 0, 0], ["V", "4e", 0.358, 0.858, 0.0447], ["O", "2c", 0, 0.5, 0.8588], ["O", "4e", 0.3538, 0.8538, 0.7659], ["O", "8f", 0.0877, 0.1814, 0.8404]], "relaxed_in": "r²SCAN+U (U = 2.3 eV on Co and 1 eV on V)", "starting_structure": "a guess, made by putting other elements into another crystal's structure, and relaxing or resizing it with learned potentials"}, "ground_state": {"method": "r²SCAN+U", "program": "dft", "energy_above_hull_meV_per_atom": 0, "magnetic_order": "ferromagnetic", "kind_of_order_is_decided_in_this_method": false}, "notes_on_the_results": {"notes": ["By Löwdin's projections, V's d orbitals hold 3.28 electrons, and dxy + dx²−y² − (dxz + dyz)/2 − dz² is +0.14, with z along the axis of Vzz. These counts move charge from anions to cations, so they compare only between sites with like neighbours, and to about 0.03 electron. A positive imbalance makes Vzz more positive, but uneven p orbitals, which aren't counted, often outweigh it.", "The remaining notes are on the crystal's structure and ground state.", "The magnetic order is undecided, since the lowest states are too close to rank with confidence.", "The electrons with a U may settle in several states, and this is the lowest that a search found in this cell."]}, "run_times": {"this_property": ["r²SCAN+U single point with electric field gradients (24 atoms, 108 k-points, spin-polarised): 71 s on 16 vCPUs (Intel Xeon).", "r²SCAN+U single point (24 atoms, 108 k-points, spin-polarised): 94 s on 16 vCPUs (Intel Xeon).", "Together these used 44 vCPU-minutes."]}}